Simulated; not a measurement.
{"formula": "Sn4BiSb3", "space_group": "Pm-3m", "property": "electric field gradients and quadrupole couplings", "method": {"name": "r²SCAN+rVV10", "program": "dft", "known_error": "In our tests on 74 crystals, 83 quadrupole couplings of various elements lay typically 10% from the measured ones, and within 25% four times in five, though small ones can be far off."}, "notes": ["The gradients are for atoms at rest. Vzz is the tensor's principal value of largest size. A coupling is the size of eQVzz/h, for the isotope's tabulated quadrupole moment Q (Stone, IAEA, INDC(NDS)-0833, 2021). A site's number counts its element's sites in the structure's order.", "Spin–orbit coupling is left out, which can move the gradients at and beside Sn, Bi and Sb. In our tests it moved some heavy elements' by next to nothing, and Bi's in Bi₂Se₃ by over half."], "caution": "Some of these results are doubtful; see the notes after them.", "structure": {"cell": {"a": 6.151}, "sites": [["Sn", "1a", 0, 0, 0], ["Sn", "3c", 0, 0.5, 0.5], ["Bi", "1b", 0.5, 0.5, 0.5], ["Sb", "3d", 0.5, 0, 0]], "relaxed_in": "r²SCAN+rVV10", "starting_structure": "a calculated one from the Alexandria database"}, "values": {"sites": {"Sn1": {"Vzz_1e21_V_per_m2": 0.0}, "Sn2": {"Vzz_1e21_V_per_m2": -1.9, "asymmetry": 0.0}, "Bi": {"Vzz_1e21_V_per_m2": 0.0}, "Sb": {"Vzz_1e21_V_per_m2": -1.05, "asymmetry": 0.0, "Vzz_axis": "along ⟨100⟩ (towards a neighbouring Sn)", "isotope": "121Sb", "quadrupole_coupling_size_MHz": 13.7, "highest_NQR_line_MHz": 4.12}}}, "ground_state": {"method": "r²SCAN+rVV10", "program": "dft", "energy_above_hull_meV_per_atom": 28, "magnetic_order": "none"}, "notes_on_the_results": {"notes": ["At Sb, a coarser mesh of k-points changes the gradient by 24%.", "Among the atoms of Sb, Vzz lies along 3 different directions.", "By Löwdin's projections, Sb's p orbital along the axis of Vzz holds 1.11 electrons, and the two across it 1.11 each on average. These counts move charge from anions to cations, so they compare only between sites with like neighbours, and to about 0.03 electron. In our tests an imbalance of under 0.2 electron followed the gradient poorly.", "At Sn2, a coarser mesh of k-points may change the gradient by up to a quarter, or by 0.04 × 10²¹ V/m² where it is small."]}, "run_times": {"this_property": ["r²SCAN+rVV10 single point with electric field gradients (8 atoms, 2,048 k-points): 9 s on 16 vCPUs (AMD EPYC).", "r²SCAN+rVV10 single point with electric field gradients (8 atoms, 864 k-points): 12 s on 4 vCPUs (AMD EPYC).", "r²SCAN+rVV10 single point (8 atoms, 500 k-points): 13 s on 4 vCPUs (AMD EPYC).", "Together these used 4.1 vCPU-minutes."]}}